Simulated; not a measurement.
{"formula": "Y5Ir2Sb", "space_group": "I4/mcm", "property": "Mössbauer parameters", "of": {"nucleus": "121Sb"}, "method": {"name": "r²SCAN", "program": "dft", "known_error": "In our tests its isomer shifts missed 16 measured ones by 0.5 mm/s on average, and its quadrupole couplings missed 83 measured ones of various elements, three of them Sb's, by 10% in the median."}, "notes": ["The parameters are for atoms at rest. Velocities are for the γ ray of 37.13 keV. The coupling is eQVzz, for the ground level's tabulated quadrupole moment Q of −543 mb (Stone, IAEA, INDC(NDS)-0833, 2021).", "The isomer shift is against InSb, from the density at the nucleus by a straight line that is fitted to the measured shifts of 16 sites. In our tests that line put InSb itself at +0.47 mm/s, and not at zero. How well it ranks similar crystals hasn't been tested.", "Spin–orbit coupling is left out, which can move the gradients at and beside Ir and Sb. In our tests it moved some heavy elements' by next to nothing, and Bi's in Bi₂Se₃ by over half."], "structure": {"cell": {"a": 7.769, "c": 13.443}, "sites": [["Y", "4c", 0, 0, 0], ["Y", "16l", 0.1573, 0.6573, 0.1345], ["Ir", "8h", 0.3601, 0.8601, 0], ["Sb", "4a", 0, 0, 0.25]], "relaxed_in": "r²SCAN", "starting_structure": "a calculated one, made by putting other elements into a structure from the Materials Project or the Crystallography Open Database and relaxing it with the learned potential PET-OMat"}, "values": {"sites": {"Sb": {"isomer_shift_mm_per_s": 1.57, "quadrupole_coupling_mm_per_s": 0.65, "Vzz_1e21_V_per_m2": -1.48, "asymmetry": 0, "Vzz_axis": "along c (towards a neighbouring Y)"}}}, "ground_state": {"method": "r²SCAN", "program": "dft", "energy_above_hull_meV_per_atom": 34, "magnetic_order": "none"}, "notes_on_the_results": {"notes": ["By Löwdin's projections, Sb's valence shell holds 1.53 s and 4.01 p electrons, of which the p orbital along the axis of Vzz holds 1.33 electrons, and the two across it 1.34 each on average. These counts move charge from anions to cations, so they compare only between sites with like neighbours, and to about 0.03 electron. In our tests an imbalance of under 0.2 electron followed the gradient poorly. In a few test crystals an s electron was worth about −19 mm/s of shift, and a p electron +1."]}, "run_times": {"this_property": ["r²SCAN single point with electric field gradients (16 atoms, 8×8×8 k-mesh): 16 s on 16 vCPUs (AMD EPYC).", "r²SCAN single point with electric field gradients (16 atoms, 245 k-points): 22 s on 4 vCPUs (AMD EPYC).", "r²SCAN single point (16 atoms, 245 k-points): 36 s on 4 vCPUs (AMD EPYC).", "Together these used 8.1 vCPU-minutes."]}}